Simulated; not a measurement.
{"formula": "K2PbCu(NO2)6", "space_group": "Fmmm", "property": "band gap and magnetic moments under pressure", "method": {"name": "r²SCAN, from cells of slightly less and more volume with the shape and atoms relaxed, at 0 K", "program": "dft", "known_error": "In our tests of r²SCAN on nine mostly stiff crystals without moments, the gap's dE/d ln V was on average 1.0 eV from the measured one and its dE/dP 7 meV per GPa, though a soft crystal's error per GPa can be many times that, and those tests say nothing of a magnet's slopes."}, "notes": ["The slopes leave out spin–orbit coupling, which can change them.", "The remaining notes are on the crystal's structure and ground state.", "r²SCAN can choose the wrong magnetic order, or give one to a crystal that really has none."], "caution": "The crystal's structure or ground state is in some doubt; see the notes after the results.", "structure": {"cell": {"a": 10.452, "b": 10.48, "c": 10.989}, "sites": [["K", "8f", 0.25, 0.25, 0.25], ["Pb", "4a", 0, 0, 0], ["Cu", "4b", 0, 0, 0.5], ["N", "8g", 0.3057, 0, 0], ["N", "8h", 0, 0.3055, 0], ["N", "8i", 0, 0, 0.2899], ["O", "16m", 0, 0.1016, 0.2303], ["O", "16n", 0.2451, 0, 0.0971], ["O", "16o", 0.1021, 0.245, 0]], "relaxed_in": "r²SCAN", "starting_structure": "a measured one from the Crystallography Open Database"}, "values": {"gap_slope_with_pressure_meV_per_GPa": -38.9, "gap_slope_with_log_volume_eV": 1.33, "least_direct_gap_slope_with_log_volume_eV": 1.1, "log_moment_slope_with_log_volume": 0.02, "hydrostatic_bulk_modulus_GPa": 34.3}, "ground_state": {"method": "r²SCAN", "program": "dft", "energy_above_hull_meV_per_atom": 138, "band_gap_eV": 0.38, "band_gap_with_spin_orbit_eV": 0.36, "magnetic_order": "ferromagnetic", "kind_of_order_is_decided_in_this_method": false}, "notes_on_the_results": {"notes": ["With 1% less and more volume (steps of 0.01 in ln V), and the shape and atoms relaxed, in the same magnetic order, the pressure changes by +0.35 and −0.34 GPa, which is a bulk modulus of 34.3 GPa. Each 1% of volume changes a by 0.29%, b by 0.30% and c by 0.42%.", "The r²SCAN gap changes by −14 meV when squeezed and by +13 meV when stretched, so dE/d ln V is 1.33 eV and dE/dP is −38.9 meV per GPa.", "The least direct gap changes by −12 meV when squeezed and by +10 meV when stretched, so its dE/d ln V is 1.10 eV and its dE/dP is −32.2 meV per GPa.", "The integral of the spin density's size, which is 0.05 μB per atom, changes by −0.02% when squeezed and by +0.02% when stretched, so d ln m/d ln V is 0.02. The net moment doesn't change.", "The remaining notes are on the crystal's structure and ground state.", "The crystal's relaxation began in space group Fm-3 with 22 atoms in the primitive cell, and didn't keep that symmetry.", "The magnetic order is undecided, since the lowest states are too close to rank with confidence. The spins lie 7.4 Å or more apart and hardly couple, so they would be paramagnetic at all but the lowest temperatures.", "Without a U, the gap in r²SCAN of a compound with moments on an open d shell can be several times too narrow."]}, "run_times": {"this_property": ["r²SCAN relaxation in a fixed cell, 8 runs (22 atoms, 5×5×5 k-mesh, spin-polarised): from 10 s (1 step) to 32 s (5 steps) on 16 vCPUs (AMD EPYC), summing to 2.7 min.", "r²SCAN single point with band energies, 3 runs (22 atoms, 5×5×5 k-mesh, bands at 22 k-points, spin-polarised): 13 to 14 s each on 16 vCPUs (AMD EPYC), summing to 41 s.", "Together these used 55 vCPU-minutes."]}}